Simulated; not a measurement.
{"formula": "CaMoO4", "space_group": "I4_1/a", "property": "the optical frequencies, with the atoms that move in each", "method": {"name": "lattice dynamics at Γ, starting from the crystal as relaxed in r²SCAN0", "program": "our DFT code", "run_in": "r²SCAN0", "as_run": ["Our DFT code calculated the vibrations at Γ by perturbation theory in r²SCAN0, for the relaxed crystal. The force constants come from a coarser k-mesh than usual, and are corrected by the change that r²SCAN shows between the two."], "in_general": "The harmonic frequencies at the zone centre of the primitive cell are calculated in the ground state's own method and magnetic order, for a metal or an insulator. They leave out the longitudinal shift, anharmonicity and the rest of the zone, so they can't show that a crystal is stable. Against 15 or more crystals' measurements, r²SCAN's and HSE06's highest frequency was typically 2 or 3% off, more if soft. Our DFT code gives the force constants, or VASP the forces on displaced atoms, from which our own scripts take them. The scripts impose the crystal's symmetry and the acoustic sum rule, and find the modes."}, "notes": ["Our DFT code calculated the vibrations at Γ by perturbation theory in r²SCAN0, for the relaxed crystal. The force constants come from a coarser k-mesh than usual, and are corrected by the change that r²SCAN shows between the two."], "structure": {"origin_choice": 2, "cell": {"a": 5.203, "c": 11.332}, "sites": [["Ca", "4a", 0, 0.25, 0.125], ["Mo", "4b", 0, 0.25, 0.625], ["O", "16f", 0.1494, 0.0089, 0.7093]], "relaxed_in": "r²SCAN0", "starting_structure": "a measured one from the Crystallography Open Database"}, "values": {"lowest_optical_vibration_at_Γ_in_cm⁻¹": 117, "highest_vibration_at_Γ_without_the_longitudinal_shift_in_cm⁻¹": 945}, "notes_on_the_results": {"notes": ["Optical vibrations at Γ in cm⁻¹, each with the element that has the largest share of its kinetic energy: 117 (72% Mo), 152 (×2, 62% Mo), 157 (×2, 96% O), 197 (×2, 87% Ca), 197 (69% Ca), 210 (×2, 77% Ca), 219 (100% O), 222 (93% Ca), 259 (83% O), 276 (100% O), 281 (×2, 90% O), 328 (×2, 86% O), 337 (100% O), 340 (97% O), 416 (96% O), 421 (×2, 93% O), 443 (100% O), 447 (96% O), 804 (83% O), 825 (×2, 79% O), 827 (×2, 77% O), 884 (78% O), 942 (100% O), 945 (100% O). In a polar crystal these are the transverse frequencies.", "Each element's frequency in cm⁻¹, if one of its atoms moved in every primitive cell, all in step, with the other atoms held, as a root mean square over sites and directions: Ca 202, Mo 411 and O 531. The root mean square of all the frequencies at Γ, with the three acoustic ones as zero, is 472 cm⁻¹."]}, "run_times": {"this_calculation": ["Our DFT code, r²SCAN0 DFPT Γ-point phonons with their ground state (12 atoms, 32 k-points): 6.5 min on 16 vCPUs (Intel Xeon).", "Our DFT code, r²SCAN DFPT Γ-point phonons with their ground state, 2 runs (12 atoms): 41 s (32 k-points) and 68 s (75 k-points) on 16 vCPUs (Intel Xeon).", "Together these used 2.2 vCPU-hours."]}}